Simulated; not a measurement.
{"formula": "Ag2Zn3", "space_group": "C2/m", "property": "orbital make-up of the electronic states", "method": {"name": "r²SCAN, with Löwdin's projections of the states", "program": "our DFT code", "known_error": "In our tests on 61 crystals, our DFT code and VASP agreed within 0.05 eV on a centre and 1 point on a share nine times in ten, but another choice of orbitals often changes a share by 10 to 60% of itself, and typically moves a centre by 0.1 eV, or by 0.3 for an early metal's d and 0.7 for a metal's p."}, "notes": ["Our DFT code projects the states on free atoms' orbitals, made orthogonal by Löwdin's method, and our own script averages over energy, so counts and shares are approximate.", "A shell's centre is the mean energy of the middle 80% of its filled states, over all its element's atoms, and its marks are the means around their 10% and 90% points. Its count includes its share of the bonds, so a formally empty shell has one too.", "In our tests against measurement (in arXiv:1505.05245 and arXiv:2007.11150), r²SCAN put the d states of Zn and Cd 1.6 to 3.2 eV too high.", "Energies are from the Fermi level, and states are counted down to −12 eV, or −17 for Zn 3d. A shell may have gaps between its marks, so its centre is a mean and needn't be a level. Weight in a distant band can pull a mark far out, and the centre too.", "Densities of states are of both spins, and are converged to about 5%, except beside narrow peaks and in dips. Those at the Fermi level are averaged over about 0.1 eV, so beside a steep edge they take in its tail."], "caution": "Some of these results are doubtful; see the notes after them.", "values": {"filled_shells": {"Ag 4d": {"electrons_per_atom": 9.9, "centre_eV": -5.41, "lower_mark_eV": -6.8, "upper_mark_eV": -4.3}, "Zn 3d": {"electrons_per_atom": 10.0, "centre_eV": -7.93, "lower_mark_eV": -8.4, "upper_mark_eV": -7.2}}, "states_at_the_fermi_level_per_eV_per_atom": 0.21, "mean_states_per_eV_per_atom_in_ranges_from_the_fermi_level": {"−1.5 to 0 eV": 0.25, "−0.3 to 0 eV": 0.21, "0 to 0.3 eV": 0.21, "0 to 1.5 eV": 0.2}, "shares_at_the_fermi_level_percent": {"Ag 4d": 5, "Zn 3d": 1, "the rest": 93}, "states_at_the_fermi_level_per_eV_per_atom_of_its_element": {"Ag 4d": 0.029, "Zn 3d": 0.004}}, "structure": {"cell": {"a": 9.783, "b": 3.072, "c": 6.998, "beta": 133.62}, "sites": [["Ag", "4i", 0.1938, 0, 0.7811], ["Zn", "2a", 0, 0, 0], ["Zn", "4i", 0.3999, 0, 0.6154]], "relaxed_in": "r²SCAN", "starting_structure": "a calculated one from the Alexandria database"}, "ground_state": {"method": "r²SCAN", "program": "our DFT code", "energy_above_hull_meV_per_atom": 27, "magnetic_order": "none"}, "notes_on_the_results": {"notes": ["Within 1.5 eV of the Fermi level the density of states, per eV and atom and averaged over about 0.1 eV, is highest (0.28) at the lower end of that range. Within 1.5 eV of the Fermi level it is lowest (0.19) at +0.85 eV.", "The rest of the states lies in shells that aren't named, such as most elements' outer s, or in no orbital, as between the atoms. At the Fermi level it is so large that the named shells are a poor description. Most metals' empty p shells aren't projected on, so their neighbours' counts and shares take in part of that weight."]}, "run_times": {"this_property": ["Our DFT code, r²SCAN single point with density of states (5 atoms, 13×13×13 k-mesh, 23×23×23 k-mesh for the density of states): 51 s on 16 vCPUs (AMD EPYC)."]}}